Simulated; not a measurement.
{"formula": "Fe2V2O7", "space_group": "C2/m", "property": "lattice thermal conductivity", "of": {"temperature_K": 300}, "method": {"name": "the phonons' Boltzmann equation with three-phonon, four-phonon and isotope scattering but none by spins, and wave-like tunnelling between branches, on forces from r²SCAN+U", "program": "The DFT code, phono3py 4.13 and FourPhonon 1.3, with our own scripts for the force constants", "known_error": "In our tests near 300 K, some in PBEsol, crystals that were too anharmonic for this method or had imaginary modes came out at 0.3 to 4 times the measured value."}, "notes": ["The crystal is taken as perfectly ordered, and any mixing of its elements on one kind of site, as in a solid solution, would usually lower the conductivity, and greatly if their masses differ widely.", "The forces are those of the antiferromagnetic state that was calculated, at 0 K. Heat that the spins carry is left out, and so is their scattering of phonons. That scattering would lower the lattice's part, above all where the spins are disordered. In our test at 300 K, MnF₂, MnO and MnTe, and NiO and Fe₂O₃ with a U, came out at 0.7 to 1.4 times their measured conductivities, but Cr₂O₃ at 3.4 times.", "An element's sites are numbered in the order in which the structure lists them.", "Wavevectors q are in the reciprocal axes of the conventional cell. After ≡ comes the shortest equivalent one.", "The remaining notes are on the crystal's structure and ground state.", "In our tests on oxides, the gap in r²SCAN with a U missed measured ones by 0.5 eV on average, and was about as often too wide as too narrow.", "r²SCAN+U can choose the wrong magnetic order, or give one to a crystal that really has none."], "caution": "Some of these results are doubtful; see the notes after them.", "structure": {"cell": {"a": 6.408, "b": 8.749, "c": 4.922, "beta": 101.19}, "sites": [["Fe", "4g", 0, 0.3108, 0], ["V", "4i", 0.247, 0, 0.3979], ["O", "2c", 0, 0, 0.5], ["O", "4i", 0.4163, 0, 0.7199], ["O", "8j", 0.2367, 0.1638, 0.2062]], "relaxed_in": "r²SCAN+U (U = 2.5 eV on Fe and 1 eV on V)", "starting_structure": "a calculated one from the Open Quantum Materials Database"}, "values": {"conductivity_W_per_m_K": null}, "ground_state": {"method": "r²SCAN+U", "program": "dft", "energy_above_hull_meV_per_atom": 33, "magnetic_order": "antiferromagnetic"}, "notes_on_the_results": {"notes": ["Those differ slightly, which adds to the error of any difference between the runs, and can by itself fail a check.", "The conductivity isn't settled, since at 300 K the calculated widths of its phonons are on average 10.2% of their frequencies, and we trust this perturbation theory only up to 8%. The fitted force constants give no imaginary phonon.", "The solution itself came to 1.80 W/(m K), as a mean over directions. That and the figures below may be far off, and count as no values. In our tests, crystals that were too anharmonic mostly came out at 0.4 to 0.9 times their measured conductivities, but CuI at 4 times. The force constants were fitted to the forces in 64 randomly displaced supercells, with Born charges found by perturbation theory with PBEsol+U, on the crystal as relaxed in that, with a U of 3.5 eV on Fe and 2.4 eV on V.", "By direction, the solution came to 2.27 W/(m K) along a, 1.40 along b and 1.74 along c.", "The heat capacity is 2.56 MJ/(m³ K). In displacements as large as classical thermal motion's, the cubic forces are 16% of the harmonic ones. The strongest bonds set that figure, which says little of a loosely held atom. Over all the modes, most of which carry little heat, the phonons' widths are on average 10.2% of their frequencies. Four-phonon collisions make 24% of the scattering of those that carry the heat.", "Half of the heat is carried by phonons below 94 cm⁻¹, and nine tenths below 405, in a spectrum that reaches 963 and whose widest gap runs from 496 to 623. Half is carried by free paths of over 1.3 nm, in modes that hold 4.2% of the heat capacity. Half is carried by phonons that are faster than 2.6 km/s, and half by those that live longer than 0.58 ps. These medians follow whichever modes still carry the heat, so more scattering can raise them.", "By frequency, in steps of 100 cm⁻¹ from zero, the shares of the heat are 52, 20, 11, 7, 3, 0, 1 and 3%, with 4% above 800. By branch, counted from the lowest at each wavevector, the first 6 carry 15, 23, 13, 4, 2 and 3%, and the other 27 together 39%.", "These are the 8 modes with the largest shares of the heat on this mesh of 770 wavevectors, each with its number of equivalent wavevectors, its frequency, speed and lifetime, and their joint share: branch 2 at q = (0, 1/5, 0), ×2, 22 cm⁻¹, 2.9 km/s, 23 ps, 3.0%; branch 3 at q = (0, 0, 1/11), ×2, 41 cm⁻¹, 6.5 km/s, 5.2 ps, 2.5%; branch 2 at q = (1/7, 0, 0), ×2, 25 cm⁻¹, 3.3 km/s, 13 ps, 2.1%; branch 1 at q = (0, 1/5, 1/11), ×4, 21 cm⁻¹, 2.4 km/s, 15 ps, 2.1%; branch 2 at q = (0, 0, 1/11), ×2, 21 cm⁻¹, 3.7 km/s, 13 ps, 2.0%; branch 2 at q = (0, 1/5, 1/11), ×4, 31 cm⁻¹, 3.2 km/s, 5.9 ps, 1.5%; branch 2 at q = (1/7, 0, −1/11), ×2, 30 cm⁻¹, 3.0 km/s, 11 ps, 1.4%; branch 3 at q = (1/7, 1/5, 0), ×4, 66 cm⁻¹, 5.9 km/s, 1.4 ps, 1.2%. The modes nearest Γ also stand for the longer waves that the mesh misses, so their shares, and those of the lowest frequencies, depend on the mesh. The four-phonon rates are sampled at random, so the lifetime and share of a mode that is scattered mostly that way can be far off.", "It would be 26% higher without four-phonon scattering, the same with one isotope of each element, and the same by relaxation times, which treat every collision as resisting the flow. Tunnelling between modes gives 42% of it, or 0.76 W/(m K), which is left out of the shares of the heat above. Our own correction for the longest sound waves, which phono3py's mesh samples poorly, gives 6% of the conductivity. In grains of 100 nm, whose walls scatter every phonon, it is 1.71 W/(m K), or 95% as much. That includes 0.76 W/(m K) of tunnelling, which was calculated again with the walls' scattering added to the modes' widths. Of the heat in those grains, tunnelling aside, half is carried below 106 cm⁻¹ and nine tenths below 424, and the lowest three branches carry 48%. With tunnelling, the conductivity within such a grain is 2.19 W/(m K) along a, 1.32 along b and 1.65 along c. Tunnelling isn't calculated again for the mean values without four-phonon scattering and with one isotope of each element, but is held at 0.76 W/(m K).", "By the fitted force constants, the lowest optical mode at Γ is 72 cm⁻¹, with 70% of its kinetic energy on O (46% on O2 and 18% on O1) and 29% on V; and the lowest mode of the waves that double the cell, at q = (1, 0, 1/2) ≡ (0, 1, 1/2), is 45 cm⁻¹, with 54% of its kinetic energy on O (25% on O1 and 21% on O2) and 43% on V. A mode can be low because its atoms are heavy, so these shares needn't show which atom is held most loosely.", "At 300 K its phonons are strongly damped. Heat then also shifts their frequencies, which is left out, and can change the value by a third or more.", "A separate calculation of its harmonic spectrum, by frozen waves, found no imaginary mode at its own wavevectors."]}, "run_times": {"this_property": ["Drawing of randomly displaced supercells: 2 s on 4 vCPUs (AMD EPYC).", "r²SCAN+U single point, 67 runs (spin-polarised): from 52 s (66 atoms, 2×2×2 k-mesh) to 7.5 min (110 atoms, 18 k-points) on 16 vCPUs, summing to 3.0 h.", "r²SCAN+U single point (66 atoms, 2×2×2 k-mesh, spin-polarised): 7.0 min on 32 vCPUs (AMD EPYC).", "PBEsol+U single point, 4 runs (22 atoms, spin-polarised): from 8 s (18 k-points, light settings) to 14 s (45 k-points) on 4 vCPUs (AMD EPYC), summing to 41 s.", "PBEsol+U single point, 2 runs (22 atoms, spin-polarised): 13 s (144 k-points) and 14 s (147 k-points) on 16 vCPUs (AMD EPYC).", "PBEsol+U search for the lowest filling of the orbitals, 2 runs (22 atoms, 12 k-points, spin-polarised, light settings): 11 to 39 s each on 4 vCPUs (AMD EPYC).", "PBEsol+U relaxation, 2 runs (22 atoms, spin-polarised): 10 s (72 k-points, 2 steps) and 16 s (45 k-points, 6 steps) on 16 vCPUs.", "PBEsol+U single point with band energies, 2 runs (22 atoms, 147 k-points, spin-polarised): 14 s (bands at 21 k-points) and 25 s (bands at 147 k-points) on 16 vCPUs (AMD EPYC).", "PBEsol+U DFPT permittivity and Born charges with their ground state (22 atoms, 96 k-points, 384-point k-mesh for the field's response in a reduced basis, spin-polarised): 11 min on 16 vCPUs (AMD EPYC).", "phono3py and FourPhonon, phonon Boltzmann transport with three-phonon scattering and randomly sampled four-phonon processes, after a fit of force constants to given forces (11 atoms, 770 three-phonon q-points): 6.5 min on 16 vCPUs (AMD EPYC).", "Together these used 57 vCPU-hours."]}}